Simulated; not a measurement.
{"formula": "KTaO3", "space_group": "Pm-3m", "property": "relaxed structure and ground state", "method": {"name": "HSEsol", "program": "dft", "in_general": "The crystal is relaxed with density functional theory in a plane-wave PAW code, using HSEsol, a hybrid of PBEsol with a quarter of exact exchange at short range, with spin. DFT starts from a learned potential's guess (PET-MAD or PET-OMat) where that lies near the starting structure, and from the starting structure too where the guess goes far. A few collinear magnetic orders are tried wherever a moment survives, and the relaxation keeps the starting symmetry unless such an order lowers it. All this is at 0 K, for perfectly ordered crystals, without zero-point energy, spin–orbit coupling, a Hubbard U or long-range dispersion forces. Here r²SCAN relaxes each crystal first and searches its magnetic orders. HSEsol then relaxes it again on a coarser k-mesh, and its energy is corrected to the usual mesh by the change that r²SCAN shows between the two. In HSE06, where we tested it, that leaves an error of about 2 meV per atom in an insulator, and up to 20 in a metal. Where both functionals give a crystal no moments and a gap of over 0.15 eV, and r²SCAN shows that the coarser mesh displaces its structure, that is corrected in the same way.", "caveats": ["HSEsol keeps HSE06's screening length, which HSE06's authors chose partly by its agreement with 13 solids' measured band gaps, and this crystal may have been among them."]}, "structure": {"cell": {"a": 3.961}, "sites": [["K", "1a", 0, 0, 0], ["Ta", "1b", 0.5, 0.5, 0.5], ["O", "3c", 0, 0.5, 0.5]], "relaxed_in": "HSEsol", "starting_structure": "a measured one from the Crystallography Open Database", "before_relaxation": {"space_group": "Pm-3m", "cell": {"a": 3.988}, "sites": [["K", "1a", 0, 0, 0], ["Ta", "1b", 0.5, 0.5, 0.5], ["O", "3c", 0, 0.5, 0.5]]}}, "values": {"volume_Å3_per_atom": 12.43, "density_g_per_cm3": 7.16, "formation_energy_eV_per_atom": -2.823, "band_gap_eV": 3.55, "least_direct_gap_eV": 4.2, "magnetic_order": "none"}, "measured": ["Measured at 298 K: a = 3.988 Å (Zhurova et al., Acta Crystallographica B, 2000; COD 2102087). The relaxed volume is 2.0% smaller."], "notes_on_the_results": {"notes": ["Relaxed KTaO₃: space group Pm-3m, 5 atoms in the primitive cell, 12.43 Å³ per atom, 7.16 g/cm³", "Neighbours: K has 12 O at 2.80 Å [KO₁₂ cuboctahedron]. Ta has 6 O at 1.98 Å [TaO₆ octahedron]. O has 2 Ta at 1.98 Å (180° apart) and 4 K at 2.80 Å. The shortest K–Ta distance is 3.43 Å, K–K 3.96 Å and Ta–Ta 3.96 Å.", "Formation energy: −2.823 eV per atom, from bcc K (space group Im-3m), bcc Ta (space group Im-3m) and O₂ molecules.", "Magnetism: no moments.", "r²SCAN had relaxed the crystal to 12.71 Å³ per atom.", "Band gap (HSEsol): 3.55 eV, indirect, from R to Γ. The least direct gap is 4.20 eV, at Γ. On this structure r²SCAN's gap is 2.68 eV, and its least direct gap is 3.31 eV."]}, "run_times": {"this_calculation": ["r²SCAN single point, 4 runs (5 atoms): from 1 s (5×5×5 k-mesh) to 3 s (128 k-points, spin-polarised) on 4 vCPUs (Intel Xeon), summing to 8 s.", "r²SCAN relaxation (5 atoms, 128 k-points, 4 steps): 3 s on 4 vCPUs (Intel Xeon).", "HSEsol relaxation (5 atoms, 5×5×5 k-mesh, 4 steps): 29 s on 16 vCPUs (Intel Xeon).", "r²SCAN single point with band energies, 2 runs (5 atoms, 128 k-points): 4 s (bands at 4 k-points) and 6 s (bands at 44 k-points) on 4 vCPUs (Intel Xeon).", "HSEsol single point (5 atoms, 128 k-points): 5 s on 16 vCPUs (Intel Xeon).", "Together these used 10 vCPU-minutes."]}}